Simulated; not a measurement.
{"formula": "MnIr4Al3", "space_group": "Pmmm", "property": "relaxed structure and formation energy", "method": {"name": "r²SCAN", "program": "our DFT code", "known_error": "On magnetic metals in our tests, it missed measured formation enthalpies by 0.08 eV per atom and volumes by 2% on average. Its competing phases and elements may have used any of our builds. Put on one zero, their energies agreed within 0.13 meV per atom in nine of ten, but about one magnetic run in fifty ended in another state."}, "notes": ["A learned potential took the relaxation's first steps, and DFT finished it. No distortion of lower symmetry was looked for, except any that an order of spins or orbitals brings, so the crystal may be unstable against one.", "The values with spin–orbit coupling rest on a further run, with no atom moved and the spins started along c. All the others leave it out. In our tests on six compounds, our DFT code and VASP differed by 0.01 eV per atom on average in the coupling's effect on the formation energy.", "The hull is built from a list of measured and predicted phases of these elements, in the same method. Most of those were relaxed by a learned potential and then loosely by DFT, which in a few left the potential's cell as it was.", "In our tests the cohesive energies of 22 transition metals missed by 0.4 eV per atom on average, and a compound carries its elements' errors in proportion.", "The states at the Fermi level are averaged over about 0.1 eV.", "A label such as Ir1 counts that element's sites, in the structure's order.", "The formation energy is relative to antiferromagnetic δ-Mn (lower in r²SCAN than its usual form), fcc Ir and fcc Al.", "r²SCAN can give a metal moments that are too large, or that the real one lacks, and can choose the wrong order."], "caution": "Some of these results are doubtful; see the notes after them.", "values": {"formation_energy_eV_per_atom": -0.908, "energy_above_hull_meV_per_atom": 6, "cohesive_energy_eV_per_atom": 6.22, "band_gap_eV": 0.0, "states_at_fermi_level_per_eV_per_atom": 0.22, "unenhanced_sommerfeld_coefficient_mJ_per_K2_per_mol_of_atoms": 0.53, "density_g_per_cm3": 13.85, "volume_Å3_per_atom": 13.56, "magnetic_order": "antiferromagnetic", "kind_of_order_is_decided_in_this_method": true, "net_moment_μB_per_formula_unit": 0.0, "formation_energy_with_spin_orbit_eV_per_atom": -0.883, "band_gap_with_spin_orbit_eV": 0.0, "states_at_fermi_level_with_spin_orbit_per_eV_per_atom": 0.22, "dimensions_of_bonding": 3, "is_polar": false, "nearest_neighbours_Å": {"Ir–Al": 2.56, "Mn–Ir": 2.6}, "neighbours": {"Mn": "8 Ir (4 at 2.60 and 4 at 2.64 Å), 2 Mn at 2.99 Å and 4 Al at 3.00 Å", "Ir1": "4 Al at 2.59 Å, 4 Mn at 2.60 Å and 6 Ir (2 at 2.99 and 4 at 3.05 Å)", "Ir2": "8 Al (4 at 2.60 and 4 at 2.61 Å) and 6 Ir (4 at 2.97 and 2 at 2.99 Å)", "Ir3": "6 Al (2 at 2.56 and 4 at 2.60 Å), 2 Mn at 2.64 Å and 6 Ir (2 at 2.97, 2 at 2.99 and 2 at 3.05 Å)", "Al1": "8 Ir (4 at 2.56 and 4 at 2.60 Å) and 6 Al (2 at 2.99 and 4 at 3.02 Å)", "Al2": "8 Ir (2 at 2.59, 4 at 2.60 and 2 at 2.61 Å), 4 Al (2 at 2.99 and 2 at 3.02 Å) and 2 Mn at 3.00 Å"}, "lowest_mixture_of_other_formulas": [{"formula": "MnIr6Al5", "space_group": "Cmmm", "share_of_atoms": 0.5, "formation_energy_eV_per_atom": -0.962, "structure_is_from": "Alexandria"}, {"formula": "MnIr3Al2", "space_group": "P-3m1", "share_of_atoms": 0.5, "formation_energy_eV_per_atom": -0.866, "structure_is_by_analogy": true}], "energy_above_that_mixture_meV_per_atom": 6}, "structure": {"cell": {"a": 2.991, "b": 4.259, "c": 8.512}, "sites": [["Mn", "1a", 0, 0, 0], ["Ir", "1f", 0.5, 0.5, 0], ["Ir", "1h", 0.5, 0.5, 0.5], ["Ir", "2s", 0.5, 0, 0.2562], ["Al", "1c", 0, 0, 0.5], ["Al", "2r", 0, 0.5, 0.248]], "relaxed_in": "r²SCAN", "before_relaxation": {"source": "a calculated one from the Alexandria database", "space_group": "Pmmm", "cell": {"a": 3.019, "b": 4.28, "c": 8.571}, "sites": [["Mn", "1a", 0, 0, 0], ["Ir", "1f", 0.5, 0.5, 0], ["Ir", "1h", 0.5, 0.5, 0.5], ["Ir", "2s", 0.5, 0, 0.2552], ["Al", "1c", 0, 0, 0.5], ["Al", "2r", 0, 0.5, 0.2474]]}}, "notes_on_the_results": {"notes": ["Another structure of this formula, one built by analogy with a form of TiIr₄Al₃, in space group I4/mmm, lies 2 meV per atom below the crystal, which counts as a tie, and has nearly the same volume.", "In its magnetic order, a distortion shifts atoms by up to 0.01 Å, which is averaged out in the structure that is given.", "Its electrons could fill whole bands, but these overlap the next by at least 0.86 eV."]}, "run_times": {"relaxation_and_ground_state": ["The learned potential PET-OMat, first guess at the structure, which DFT may not use (8 atoms): 9 s on 4 vCPUs (AMD EPYC).", "Our DFT code, r²SCAN single point, 7 runs (8 atoms, spin-polarised): from 8 s (80 k-points) to 20 s (512 k-points, light settings) on 4 vCPUs (AMD EPYC), summing to 1.8 min.", "Our DFT code, r²SCAN single point, 16 runs (spin-polarised): from 8 s (16 atoms, 240 k-points, light settings) to 56 s (32 atoms, 192 k-points) on 16 vCPUs (AMD EPYC), summing to 5.1 min.", "Our DFT code, r²SCAN relaxation, 7 runs (spin-polarised): from 12 s (8 atoms, 324 k-points, 5 steps) to 60 s (32 atoms, 192 k-points, 4 steps) on 16 vCPUs, summing to 3.8 min.", "Our DFT code, r²SCAN single point with band energies (32 atoms, 192 k-points, bands at 117 k-points, spin-polarised): 1.8 min on 16 vCPUs (AMD EPYC).", "Our DFT code, r²SCAN single point with density of states (32 atoms, 48 k-points, 384-point k-mesh for the density of states, spin-polarised): 39 s on 16 vCPUs (AMD EPYC).", "Our DFT code, r²SCAN+SOC single point with density of states (32 atoms, 48 k-points, 384-point k-mesh for the density of states): 2.9 min on 16 vCPUs (AMD EPYC).", "Together these used 3.9 vCPU-hours."]}}